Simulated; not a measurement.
{"formula": "Am6WO12", "space_group": "R-3", "property": "magnetic ordering temperature, exchange couplings and magnons", "method": {"name": "r²SCAN fit to collinear orders' energies, with a classical Monte Carlo", "program": "The DFT code and UppASD 6.0.2", "known_error": "Our tests had too few crystals with such spins to give its error."}, "notes": ["The couplings are from the energies of collinear orders, with the relaxed crystal held. 23 runs were made, in cells of up to 38 atoms. The k-meshes have 80 to 160 points.", "The Curie–Weiss temperature is much rougher than an ordering temperature, and can have the wrong sign where couplings compete.", "With the same couplings, quantum spins S would have mean-field and Curie–Weiss temperatures (S + 1)/S times as large as these classical ones.", "The remaining notes are on the crystal's structure and ground state.", "Nearly all the compounds of Am from which the hull is built are copies of like elements' compounds, so a missing competing phase is likelier than usual.", "A partly filled 5f shell has several states in r²SCAN, and a calculation can end in one that is up to 0.1 eV per atom above the lowest, with another gap and another ranking of the magnetic orders. In our tests against measurement, r²SCAN bound trivalent americium too weakly, by about 0.8 eV for each Am atom, and tetravalent by 0.4. So it can make americium divalent where it really isn't.", "The ground state's moments on americium are the spins alone, without the orbital moments that spin–orbit coupling brings. In trivalent americium, the usual kind, the orbital moment cancels the spin, so americium may really have no moment.", "r²SCAN puts the filled 5f levels of americium too high and the empty ones too low, so the real gap may be much wider than r²SCAN's, as it was by 1.5 to 2 eV in our tests of three dioxides.", "The ground state's two gaps alone don't show whether spin–orbit coupling has inverted the bands.", "r²SCAN can choose the wrong magnetic order, or give one to a crystal that really has none."], "caution": "The crystal's structure or ground state is in some doubt; see the notes after the results.", "values": {"curie_temperature_K": null}, "structure": {"cell": {"a": 10.004, "c": 9.677}, "sites": [["Am", "18f", 0.0478, 0.2571, 0.6513], ["W", "3a", 0, 0, 0], ["O", "18f", 0.0334, 0.226, 0.4016], ["O", "18f", 0.0404, 0.1803, 0.8918]], "relaxed_in": "r²SCAN", "starting_structure": "a guess, made by putting other elements into another crystal's structure, with its cell estimated from like compounds, by learned potentials and a fit to DFT's volumes"}, "ground_state": {"method": "r²SCAN", "program": "dft", "energy_above_hull_meV_per_atom": 0, "magnetic_order": "ferromagnetic"}, "notes_on_the_results": {"notes": ["Because of the f moments of Am, none of the figures below is given as a value.", "They are fitted to E = −Σ J e·e over pairs of unit vectors, so a positive J favours parallel spins. There are 16 couplings, out to 6.6 Å, which take in those of longer bonds. Of the couplings, 3 are too small to tell from none, and taken as none. The fit misses the energies by 0.08 meV per spin, where those energies span 32 meV per spin. The spins are Am 6.0 μB, by the orders' net moments. In this method it is a metal, whose couplings can reach much further than these cells show, so the fit is rougher than an insulator's. Spin–orbit coupling is left out, and the functional describes the f moments of Am badly, so what follows may be far from the truth.", "The chief couplings in meV, each with the first atom's number of such neighbours: Am–Am +9.1 (2 at 3.65 Å), +5.2 (1 at 3.74 Å), +3.4 (2 at 3.74 Å), +2.8 (2 at 3.77 Å), +4.9 (2 at 4.10 Å), −2.1 (1 at 4.10 Å), +0.35 (2 at 5.49 Å), +0.22 (2 at 5.52 Å), +0.9 (1 at 5.57 Å), −0.27 (1 at 6.15 Å), +0.20 (1 at 6.50 Å), +0.30 (2 at 6.62 Å), +0.12 (2 at 6.62 Å).", "All of one atom's couplings add up to: Am +46.4 meV.", "In the model this order is stable against every small turn, so no spiral, canting or other order lies lower.", "In a classical Monte Carlo (UppASD) it orders at 132 K, against 180 K in mean field. The Curie–Weiss temperature is +180 K.", "Magnons, by UppASD's linear spin-wave theory without anisotropy: their band is 23 meV wide, and the stiffness D of ħω = Dq² is 35 meV Å², the geometric mean of three principal values that run from 19 to 49. That is an exchange stiffness A of 1.8 pJ/m. The higher magnons would be broadened by the electrons' spin flips.", "The remaining notes are on the crystal's structure and ground state.", "The gap depends on the magnetic order: on the k-points of the final runs in r²SCAN, an order with opposed spins at +11.7 meV per Am has a gap of about 0.4 eV, where the given order has none."]}, "run_times": {"this_property": ["r²SCAN single point, 23 runs (spin-polarised): from 23 s (19 atoms, 160 k-points) to 19 min (38 atoms, 90 k-points) on 16 vCPUs, summing to 2.0 h.", "UppASD, classical Heisenberg Monte Carlo temperature scan with the model's ground state and spin waves (6 spins and 63 couplings per cell, supercells of some thousands of spins): 17 s on 16 vCPUs (AMD EPYC).", "Together these used 33 vCPU-hours."]}}